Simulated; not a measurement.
{"material": "GaN with Gd on 16.7% of the cation sites, stress-free", "series": ["GaN with 8 X on cation sites, in a cell of 48 formula units, stress-free: the element X changes", "Wurtzites with 8 Gd on cation sites, in a cell of 48 formula units, stress-free: the host changes", "GaN with n Gd on cation sites, in a cell of 48 formula units, stress-free: the number n changes"], "method": "Plane-wave PAW DFT in our DFT code, with static nuclei, in a neutral periodic cell of 48 formula units, Ga40Gd8N48. Structures were searched with the learned potential PET-MAD, which also proposed the steps, and relaxed on r²SCAN+rVV10's forces at the k-point (¼, ¼, ¼). Values in r²SCAN, PBEsol and LDA are each relaxed again in that functional, on its own lattice, and HSE06's are single points on the r²SCAN+rVV10 structures. Energies, gaps and charges are taken on four k-points that include Γ, after a search for lower electronic states, which also tries spin in the main method, and in the others if the gap is narrow. A gap is between the last filled and the first empty level there, a defect's included. The smooth cutoff is centred at 570 eV, or 510 eV in HSE06. The cell's size and c/a are free, and it keeps its hexagonal shape. The cations are in one fixed quasi-random arrangement. The 4f shell of Gd is held in the core. Coordinations are Hoppe's effective ones, with their weighted bond lengths. The dopants' and vacancies' sites aren't searched again in the reversed state, so it can differ in energy. Uniform reversal is a climbing elastic band on which the columns of atoms along c are held in step. The atoms are otherwise free. A barrier is its top over the starting state. That top wasn't tested for a second unstable direction, so a lower way may lie beside it. The polarisation is half the charge that a reversal moves along c, by Berry phases. Those phases, and the images' and the reversed state's energies, are at (¼, ¼, ¼). The steepest slope is the field along c at which the band's own path would run downhill throughout. Nothing is relaxed in a field, so it only estimates the intrinsic coercive field. Real films switch by nuclei and moving walls, at lower fields. The free path holds no atoms, and its barrier depends on the cell's size. It was searched with PET-MAD, on which its way between the saddles rests. The other methods have only the saddle that is highest in the main one.", "known_errors": ["The checks against measurements give mean differences, for r²SCAN+rVV10 unless another method is named. Our marks were set beforehand. A value's is in brackets, and changes between compositions or stresses have to be within 50% of their size, with 80% going the right way.", "The polarisation, against the remanent one of AlScN, AlBN, AlYN, AlGdN, GaScN and ZnMgO films: 7% off on 15 values (mark 10%); the changes are 37% off; 6 of 6 go the right way. This met our marks.", "The steepest slope of a uniform reversal's energy against its polarisation, in stress-free cells, against alloy films' coercive fields: 4.0 times as large on 9 values (mark 50%). This missed our marks. In clamped AlScN it's 6 times. Films switch by nuclei and moving walls.", "That slope's relative changes, against those of coercive fields: the changes are 39% off; 12 of 14 go the right way. This met our marks.", "Barriers have no measured values. Other dopants weren't checked, nor the effects of vacancies.", "VASP's r²SCAN+rVV10 differs by 1% on 6 barriers (of 228 meV per formula unit on average).", "In undoped crystals, on 24 barriers (of 409 meV per formula unit on average), the differences from the RPA are 3% for r²SCAN+rVV10, 4% for r²SCAN, 8% for PBEsol, 4% for LDA and 2% for HSE06.", "The free path is searched twice, the second time harder, and the lower sound one is kept. ", "Our DFT code warns that the Berry phases' mesh is coarse, but 2×2×4 k-points changed 7 polarisations by 0.2% at most.", "Another quasi-random arrangement of the dopants changed 12 uniform barriers by 4% on average, and 19 meV per formula unit at most."], "starting_state": {"r²SCAN+rVV10": {"a_A": 3.29, "c_A": 5.267, "c_over_a": 1.601, "mean_u": 0.3814, "least_and_most_buckling_of_a_column_A": [0.28, 0.73], "volume_per_cation_site_A3": 24.69, "by_element": {"Ga": {"coordination": 4.0, "bond_A": 1.96, "bader_charge_e": 1.64}, "Gd": {"coordination": 4.0, "bond_A": 2.244, "bader_charge_e": 1.9}, "N": {"coordination": 3.7, "bond_A": 1.978, "bader_charge_e": -1.68}}}, "gap_eV": {"r²SCAN+rVV10": 2.22, "HSE06": 3.09}}, "uniform_reversal": {"by the layered hexagonal structure": {"motion": "Each buckled layer flattens, and buckles the other way.", "barrier_meV_per_formula_unit": {"r²SCAN+rVV10": 375.9, "r²SCAN": 380.7, "PBEsol": 347.2, "LDA": 360.9, "HSE06": 377.6}, "polarisation_uC_per_cm2": {"r²SCAN+rVV10": 120.7, "r²SCAN": 120.2, "PBEsol": 120.5, "LDA": 122.9}, "steepest_slope_as_a_field_there_and_back_MV_per_cm": {"r²SCAN+rVV10": [31.1, 30.7], "r²SCAN": [30.5, 30.0], "PBEsol": [29.4, 29.1], "LDA": [30.9, 30.6]}, "reversed_state's_energy_meV_per_formula_unit": {"r²SCAN+rVV10": 4.5, "r²SCAN": 4.2, "PBEsol": 3.6, "LDA": 4.2}, "r²SCAN+rVV10": {"anions'_mean_travel_against_the_cations_A": 1.246, "effective_charge_of_an_anion_over_that_travel_e": -2.99, "images": {"charge_switched_uC_per_cm2": [0.0, 5.6, 14.9, 31.3, 56.0, 86.6, 121.1, 153.8, 183.8, 208.8, 226.0, 235.7, 241.5], "energy_meV_per_formula_unit": [0.0, 13.8, 57.5, 133.7, 238.2, 335.5, 375.9, 339.3, 246.9, 142.0, 63.3, 18.2, 4.5], "largest_force_left_eV_per_A": 0.03}}, "top": {"r²SCAN+rVV10": {"a_A": 3.423, "c_A": 4.804, "c_over_a": 1.404, "mean_u": 0.5001, "least_and_most_buckling_of_a_column_A": [-0.01, 0.01], "volume_per_cation_site_A3": 24.37, "by_element": {"Ga": {"coordination": 3.5, "bond_A": 1.958, "bader_charge_e": 1.66}, "Gd": {"coordination": 4.6, "bond_A": 2.268, "bader_charge_e": 1.91}, "N": {"coordination": 3.3, "bond_A": 1.979, "bader_charge_e": -1.7}}}, "gap_eV": {"r²SCAN+rVV10": 1.51, "HSE06": 2.27}}}}, "lowest_free_path_found": {"search": "PET-MAD relaxed 10 paths, towards 1 reversed state. The one that was kept, by its r²SCAN+rVV10 top, began as the route by the layered hexagonal structure, taken by single columns. It has 18 high summits in PET-MAD, of which r²SCAN+rVV10 refined 2.", "barrier_meV_per_formula_unit": {"r²SCAN+rVV10": 90.2, "r²SCAN": 85.2, "PBEsol": 85.1, "LDA": 90.8, "HSE06": 82.3}, "r²SCAN+rVV10": {"barrier_eV_per_cell": 4.33, "barrier_over_the_lowest_uniform_one": 0.24, "columns_at_the_top": {"under a fifth of the way": 15, "on their way": 1, "over four fifths of the way": 8}}, "top": {"r²SCAN+rVV10": {"a_A": 3.307, "c_A": 5.31, "c_over_a": 1.606, "mean_u": 0.4591, "least_and_most_buckling_of_a_column_A": [-0.71, 0.74], "volume_per_cation_site_A3": 25.15, "by_element": {"Ga": {"coordination": 3.9, "bond_A": 1.955, "bader_charge_e": 1.64}, "Gd": {"coordination": 4.0, "bond_A": 2.257, "bader_charge_e": 1.92}, "N": {"coordination": 3.6, "bond_A": 1.972, "bader_charge_e": -1.69}}}, "gap_eV": {"r²SCAN+rVV10": 1.98, "HSE06": 2.79}}}, "changes": {"from": "GaN, stress-free", "the barrier to uniform reversal by the layered hexagonal structure, in meV per formula unit": {"r²SCAN+rVV10": -114.3, "r²SCAN": -114.7, "PBEsol": -120.9, "LDA": -126.1, "HSE06": -112.1, "methods_agree_on_the_sign": "yes"}, "the barrier on the lowest free path found, in meV per formula unit": {"r²SCAN+rVV10": -36.0, "r²SCAN": -34.8, "PBEsol": -33.4, "LDA": -35.8, "HSE06": -34.1, "methods_agree_on_the_sign": "yes"}, "the polarisation that reverses by the layered hexagonal structure, in μC/cm²": {"r²SCAN+rVV10": -13.5, "r²SCAN": -13.3, "PBEsol": -13.2, "LDA": -13.7, "methods_agree_on_the_sign": "yes"}}, "r²SCAN+rVV10_structure_at_the_top_by_the_layered_hexagonal_structure": {"cell_A": [[10.268, 0.0, 0.0], [0.0, 11.856, 0.0], [0.0, 0.0, 9.608]], "fractional_positions": {"Ga": "0.0001 0.0022 0.9672; 0.1609 0.2462 0.9673; 0.9981 0.1625 0.2185; 0.1641 0.4097 0.2052; 0.9934 0.0001 0.4737; 0.1544 0.2476 0.4720; 0.9949 0.1668 0.7230; 0.1573 0.4069 0.7307; 0.0043 0.5021 0.9608; 0.1580 0.7576 0.9657; 0.0084 0.6745 0.2179; 0.1610 0.9263 0.2071; 0.9956 0.5015 0.4808; 0.1564 0.7547 0.4720; 0.9964 0.6683 0.7240; 0.1560 0.9240 0.7312; 0.3286 0.0008 0.9671; 0.5006 0.2479 0.9772; 0.3274 0.1704 0.2088; 0.4983 0.4009 0.2159; 0.5038 0.2454 0.4653; 0.3284 0.1629 0.7318; 0.3310 0.4919 0.9681; 0.5005 0.7517 0.9610; 0.4973 0.9296 0.2199; 0.5060 0.7539 0.4803; 0.5059 0.9214 0.7200; 0.8338 0.2549 0.9643; 0.6687 0.1613 0.2323; 0.6740 0.9968 0.4721; 0.8342 0.2482 0.4781; 0.6703 0.1614 0.7098; 0.8395 0.4203 0.7222; 0.6692 0.5013 0.9696; 0.8425 0.7478 0.9686; 0.8433 0.9192 0.2288; 0.6716 0.4996 0.4731; 0.8399 0.7508 0.4750; 0.6801 0.6735 0.7225; 0.8389 0.9156 0.7139", "Gd": "0.3284 0.0043 0.4724; 0.5111 0.4049 0.7265; 0.3272 0.6674 0.2133; 0.3242 0.4849 0.4647; 0.3288 0.6722 0.7231; 0.6715 0.0008 0.9707; 0.8418 0.4144 0.2214; 0.6690 0.6736 0.2213", "N": "0.0006 0.0053 0.2164; 0.1574 0.2461 0.2012; 0.9983 0.1615 0.4814; 0.1346 0.4020 0.4690; 0.9944 0.0046 0.7248; 0.1626 0.2433 0.7382; 0.9911 0.1668 0.9605; 0.1642 0.4132 0.9677; 0.0256 0.5169 0.2149; 0.1524 0.7692 0.1975; 0.0034 0.6631 0.4833; 0.1433 0.9108 0.4696; 0.0026 0.5004 0.7269; 0.1446 0.7654 0.7406; 0.9992 0.6640 0.9586; 0.1646 0.9251 0.9692; 0.3295 0.0063 0.2149; 0.5008 0.2380 0.2193; 0.3271 0.1929 0.4655; 0.5236 0.4053 0.4685; 0.3271 0.9983 0.7247; 0.4995 0.2201 0.7217; 0.3330 0.1668 0.9748; 0.4981 0.4135 0.9713; 0.3331 0.4726 0.2165; 0.4962 0.7756 0.2174; 0.3287 0.6831 0.4709; 0.5178 0.9132 0.4823; 0.3162 0.4846 0.7178; 0.5224 0.7592 0.7239; 0.3342 0.6609 0.9682; 0.4814 0.9119 0.9578; 0.6692 0.9984 0.2261; 0.8344 0.2304 0.2370; 0.6672 0.1615 0.4717; 0.8331 0.4193 0.4778; 0.6767 0.9991 0.7168; 0.8304 0.2537 0.7055; 0.6704 0.1869 0.9705; 0.8404 0.4173 0.9657; 0.6473 0.4890 0.2043; 0.8569 0.7600 0.2402; 0.6679 0.6634 0.4772; 0.8348 0.9172 0.4683; 0.6895 0.5136 0.7378; 0.8387 0.7548 0.7033; 0.6728 0.6728 0.9660; 0.8549 0.9043 0.9746"}}, "run_times": ["one route's r²SCAN+rVV10 relaxations and elastic bands in our DFT code, with starts and steps from PET-MAD (96 atoms): 1,485 s on 4 vCPUs (AMD EPYC).", "a search for paths with PET-MAD, and its r²SCAN+rVV10 saddles in our DFT code, 2 runs (96 atoms): 2,132 to 3,545 s each on 16 vCPUs (AMD EPYC).", "r²SCAN+rVV10 single points in our DFT code, with a search for lower electronic states and Bader charges (96 atoms): 367 s on 16 vCPUs (AMD EPYC).", "the phases, bands and saddle relaxed again in r²SCAN, in our DFT code, with steps from PET-MAD (96 atoms): 641 s on 8 vCPUs (AMD EPYC).", "r²SCAN single points in our DFT code, with a search for lower electronic states (96 atoms): 122 s on 16 vCPUs (AMD EPYC).", "the phases, bands and saddle relaxed again in PBEsol, in our DFT code, with steps from PET-MAD (96 atoms): 334 s on 8 vCPUs (AMD EPYC).", "PBEsol single points in our DFT code, with a search for lower electronic states (96 atoms): 117 s on 16 vCPUs (AMD EPYC).", "the phases, bands and saddle relaxed again in LDA, in our DFT code, with steps from PET-MAD (96 atoms): 498 s on 8 vCPUs (AMD EPYC).", "LDA single points in our DFT code, with a search for lower electronic states (96 atoms): 147 s on 16 vCPUs (Intel Xeon).", "HSE06 single points in our DFT code, with a search for lower electronic states (96 atoms): 37 s on one H200.", "r²SCAN+rVV10 single points in our DFT code, with a search for lower electronic states and Berry phases (96 atoms): 336 s on 8 vCPUs (AMD EPYC).", "r²SCAN single points in our DFT code, with a search for lower electronic states and Berry phases (96 atoms): 304 s on 16 vCPUs (AMD EPYC).", "PBEsol single points in our DFT code, with a search for lower electronic states and Berry phases (96 atoms): 236 s on 16 vCPUs (AMD EPYC).", "LDA single points in our DFT code, with a search for lower electronic states and Berry phases (96 atoms): 168 s on 16 vCPUs (AMD EPYC)."]}